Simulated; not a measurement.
{"formula": "Ba4Mg3", "space_group": "I4/mmm", "property": "orbital make-up of the electronic states", "method": {"name": "r²SCAN, with Löwdin's projections of the states", "program": "our DFT code", "known_error": "In our tests on 61 crystals, our DFT code and VASP agreed within 0.05 eV on a centre and 1 point on a share nine times in ten, but another choice of orbitals often changes a share by 10 to 60% of itself, and typically moves a centre by 0.1 eV, or by 0.3 for an early metal's d and 0.7 for a metal's p."}, "notes": ["Our DFT code projects the states on free atoms' orbitals, made orthogonal by Löwdin's method, and our own script averages over energy, so counts and shares are approximate.", "A shell's centre is the mean energy of the middle 80% of its filled states, over all its element's atoms, and its marks are the means around their 10% and 90% points. Its count includes its share of the bonds, so a formally empty shell has one too.", "Energies are from the Fermi level, and states are counted down to −17 eV. A shell may have gaps between its marks, so its centre is a mean and needn't be a level. Weight in a distant band can pull a mark far out, and the centre too.", "Densities of states are of both spins, and are converged to about 5%, except beside narrow peaks and in dips. Those at the Fermi level are averaged over about 0.1 eV, so beside a steep edge they take in its tail.", "The rest of the states lies in shells that aren't named, such as most elements' outer s, or in no orbital, as between the atoms. Most metals' empty p shells aren't projected on, so their neighbours' counts and shares take in part of that weight.", "The empty d shell of Ba is projected on for the shares, and not for the counts.", "The d shell of Ba is wide enough to take in part of the neighbours' states, so its weight at the Fermi level can be too high.", "These states are calculated without spin–orbit coupling, which would split Ba 5p."], "structure": {"cell": {"a": 4.275, "c": 35.396}, "sites": [["Ba", "4e", 0, 0, 0.1656], ["Ba", "4e", 0, 0, 0.4379], ["Mg", "2a", 0, 0, 0], ["Mg", "4e", 0, 0, 0.27]], "relaxed_in": "r²SCAN", "starting_structure": "a calculated one from the Alexandria database"}, "values": {"filled_shells": {"Ba 5p": {"electrons_per_atom": 6.0, "centre_eV": -14.57, "lower_mark_eV": -14.8, "upper_mark_eV": -14.4}}, "states_at_the_fermi_level_per_eV_per_atom": 0.84, "mean_states_per_eV_per_atom_in_ranges_from_the_fermi_level": {"−1.5 to 0 eV": 0.75, "−0.3 to 0 eV": 0.78, "0 to 0.3 eV": 0.87, "0 to 1.5 eV": 1.33}, "shares_at_the_fermi_level_percent": {"Ba 5d": 68, "the rest": 32}, "states_at_the_fermi_level_per_eV_per_atom_of_its_element": {"Ba 5d": 1.0}}, "ground_state": {"method": "r²SCAN", "program": "our DFT code", "energy_above_hull_meV_per_atom": 60, "magnetic_order": "none"}, "notes_on_the_results": {"notes": ["Within 1.5 eV of the Fermi level the density of states, per eV and atom and averaged over about 0.1 eV, is highest (1.95) at +0.50 eV. It stays above half of that from +0.23 to +0.72 eV. Within 1.5 eV of the Fermi level it is lowest (0.27) at the lower end of that range."]}, "run_times": {"this_property": ["Our DFT code, r²SCAN single point with density of states, 2 runs (7 atoms, 9×9×9 k-mesh, 16×16×16 k-mesh for the density of states): 26 to 35 s each on 16 vCPUs (AMD EPYC).", "Of these, the runs added for the analysis of the shells (methods run: r²SCAN) used 9.3 vCPU-minutes.", "Of these, the runs added for the analysis of the Fermi level (methods run: r²SCAN) used 6.9 vCPU-minutes.", "A calculation may also rest on runs that weren't added for it."]}}